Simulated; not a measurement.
{"formula": "Ru2Si3", "space_group": "Pbcn", "property": "Seebeck coefficient against doping and temperature", "of": {"carriers": "electrons"}, "method": {"name": "Boltzmann equation at a constant relaxation time, on HSE06's bands with spin–orbit coupling, as our own script fitted them to its levels and r²SCAN's", "program": "The DFT code and BoltzTraP2 26.3.1", "known_error": "In our tests on 16 doped crystals with gaps under 1 eV in r²SCAN, it missed 66 measured coefficients by 20 μV/K in the median, and nine in ten by under 70. Our checks add no k-points between the lines that a note describes, so a value can occasionally be off by several times what they show, above all where many bands cross near an edge, as in a supercell."}, "notes": ["In an intermetallic compound of a transition metal, HSE06 can make the gap far too wide.", "Each mass is that of one parabolic band with as many electrons and the same conductivity or Seebeck coefficient.", "The values without an axis are for grains of all orientations side by side.", "While one sign of carrier conducts, the coefficient depends on how the relaxation time changes with energy, and not on its length. The second set of values has scattering in proportion to the density of states, which in doped crystals missed measurements by more, nearly always falling short, and sometimes had the wrong sign.", "The highest power factor is sought among the dopings of 10¹⁷ to 10²¹ per cm³ that give the coefficient the carriers' own sign, and leave the Fermi level within 0.5 eV of the gap.", "Doping only moves the Fermi level in the static crystal's bands, which is crude at 10²¹ per cm³. Phonon drag and polarons are left out, and whether the crystal can be so doped or so heated isn't calculated.", "The remaining notes are on the crystal's structure and ground state.", "In an intermetallic compound, boride, carbide or silicide of a transition metal, the gap in r²SCAN can be too wide as well as too narrow."], "caution": "Some of these results are doubtful; see the notes after them.", "structure": {"cell": {"a": 11.084, "b": 8.946, "c": 5.536}, "sites": [["Ru", "4c", 0, 0.0399, 0.25], ["Ru", "4c", 0, 0.5761, 0.25], ["Ru", "8d", 0.2456, 0.1877, 0.2372], ["Si", "8d", 0.0739, 0.2062, 0.9428], ["Si", "8d", 0.1328, 0.3972, 0.3964], ["Si", "8d", 0.1792, 0.0631, 0.5869]], "relaxed_in": "r²SCAN", "starting_structure": "a calculated one from the Materials Project"}, "values": {"net_doping_per_cm3": [1e+18, 1e+19, 1e+20, 1e+21], "seebeck_coefficient_microvolt_per_K": {"300 K": [-567, -370, -183, -44], "600 K": [-653, -455, -260, -85], "900 K": [-654, -502, -306, -124]}, "seebeck_coefficient_with_scattering_by_density_of_states_microvolt_per_K": {"300 K": [-521, -324, -141, -17], "600 K": [-603, -405, -211, -41], "900 K": [-230, -443, -253, -68]}, "seebeck_coefficient_by_axis_microvolt_per_K": {"a": {"300 K": [-566, -368, -181, -50], "600 K": [-656, -458, -264, -98], "900 K": [-627, -519, -325, -157]}, "b": {"300 K": [-558, -360, -173, -25], "600 K": [-635, -437, -241, -59], "900 K": [-514, -477, -282, -99]}, "c": {"300 K": [-570, -372, -186, -47], "600 K": [-657, -459, -264, -88], "900 K": [-690, -505, -308, -124]}}, "conductivity_over_relaxation_time_1e18_per_ohm_m_s": {"300 K": [0.024, 0.24, 2.4, 22], "600 K": [0.023, 0.23, 2.3, 20], "900 K": [0.021, 0.2, 2.0, 17]}, "conductivity_over_relaxation_time_by_axis_1e18_per_ohm_m_s": {"a": {"300 K": [0.0069, 0.069, 0.69, 6.5], "600 K": [0.0067, 0.067, 0.66, 5.9], "900 K": [0.0066, 0.062, 0.62, 5.6]}, "b": {"300 K": [0.013, 0.13, 1.3, 9.5], "600 K": [0.012, 0.12, 1.1, 7.9], "900 K": [0.011, 0.094, 0.91, 6.6]}, "c": {"300 K": [0.051, 0.51, 5.1, 50], "600 K": [0.05, 0.5, 5.0, 45], "900 K": [0.047, 0.46, 4.5, 39]}}, "undoped_seebeck_coefficient_microvolt_per_K": {"600 K": 571, "900 K": 386}, "undoped_seebeck_coefficient_with_scattering_by_density_of_states_microvolt_per_K": {"600 K": 913, "900 K": 615}, "undoped_seebeck_coefficient_by_axis_microvolt_per_K": {"a": {"600 K": 774, "900 K": 519}, "b": {"600 K": 862, "900 K": 606}, "c": {"600 K": -40, "900 K": -50}}, "undoped_conductivity_over_relaxation_time_1e18_per_ohm_m_s": {"600 K": 0.00015, "900 K": 0.0089}, "undoped_conductivity_over_relaxation_time_by_axis_1e18_per_ohm_m_s": {"a": {"600 K": 8.5e-05, "900 K": 0.0049}, "b": {"600 K": 0.00024, "900 K": 0.014}, "c": {"600 K": 0.00014, "900 K": 0.0084}}, "undoped_carriers_of_each_sign_per_cm3": {"600 K": 1300000000000000.0, "900 K": 8.5e+16}, "fermi_level_above_the_conduction_band_bottom_eV": {"300 K": [-0.1, -0.04, 0.03, 0.19], "600 K": [-0.26, -0.14, -0.02, 0.18], "900 K": [-0.45, -0.27, -0.09, 0.15]}, "conductivity_mass_in_electron_masses": {"300 K": [1.2, 1.2, 1.2, 1.3], "600 K": [1.2, 1.2, 1.2, 1.4], "900 K": [1.4, 1.4, 1.4, 1.7]}, "seebeck_mass_in_electron_masses": {"300 K": [1.8, 1.8, 1.8, 1.5], "600 K": [1.7, 1.7, 1.7, 1.5], "900 K": [1.7, 1.7, 1.7, 1.6]}, "highest_power_factor_over_relaxation_time_1e10_W_per_m_K2_s": {"300 K": 8.8, "600 K": 20, "900 K": 29}, "doping_at_that_power_factor_per_cm3": {"300 K": 3e+20, "600 K": 4e+20, "900 K": 5e+20}, "seebeck_coefficient_at_that_power_factor_microvolt_per_K": {"300 K": -116, "600 K": -159, "900 K": -169}, "gap_of_these_bands_eV": 1.08}, "ground_state": {"method": "r²SCAN", "program": "dft", "energy_above_hull_meV_per_atom": 0, "magnetic_order": "none"}, "notes_on_the_results": {"notes": ["The bands are r²SCAN's, corrected by a fit to HSE06's own levels at 36 k-points. Near the edges the fit misses a point that is left out of it by about 5 meV, on average.", "The bands have a gap of 1.08 eV, against a gap of 0.65 eV in r²SCAN with spin–orbit coupling.", "Within 0.3 eV of their bottom, the conduction bands have minima at Γ (one valley), at Γ (one valley, 0.27 eV higher) and at a point near k = (0, 0.31, 0) (2 valleys, 0.29 eV higher). Here k is in the reciprocal axes of the conventional cell. Valleys with a barrier of under 15 meV between them count as one. Where two bands cross, the interpolation can make the crossing look like a valley.", "The sums count the calculated bands' states within 1.2 eV of the band edges, with BoltzTraP2's limit on the Fermi function's argument (fd._FD_XMAX) set to 60. For the second set, our script finds the mean squared velocity at each energy in bins of 0.005 meV, on up to eight randomly shifted k-meshes.", "BoltzTraP2 interpolated the bands from 377 k-points that symmetry leaves distinct, and misses further points near the edges by about 2 meV. The crystal's lattice planes lie up to 11.1 Å apart, so each k-point near a band edge was put on a line of 12 across the zone, at right angles to those planes. As a check, the sums were repeated with lines of half as many, and with a Fourier series that is smoother from one line to the next, each time with other random shifts. That changes the given tables of Seebeck coefficients and conductivities by 4% or less, with a coefficient's size taken as at least 86 μV/K and at most 500.", "The undoped crystal's own electrons and holes change the coefficient by 10 μV/K or more up to 10¹⁸ per cm³ at 900 K, and the second set's often at heavier doping and lower temperature too. Those values hang on the gap, and on giving electrons and holes the same relaxation time.", "The undoped values hang on the gap, and the coefficient above all on the assumption that electrons and holes have the same relaxation time. At 600 and 900 K they hold only for a perfect crystal, since a real one's defects can outnumber so few carriers. At 300 K so few carriers cross the gap that they aren't given.", "The remaining notes are on the crystal's structure and ground state.", "Learned potentials relaxed some other structures of this formula and put them higher, and DFT didn't calculate them, so one may still be lower."]}, "run_times": {"this_property": ["r²SCAN+SOC single point with band energies, 13 runs (40 atoms, 32 k-points): from 55 s (bands at 6 k-points) to 3.9 min (bands at 43 k-points) on 16 vCPUs, summing to 27 min.", "Gaussian-process model of a hybrid's correction to the bands, 3 runs: 2 to 3 s each on 4 vCPUs, summing to 7 s.", "HSE06+SOC single point with band energies, 5 runs (40 atoms, 12 k-points, bands at 6 k-points, light settings): 14 to 20 min each on 8 vCPUs (AMD EPYC), summing to 91 min.", "BoltzTraP2, band interpolation and Boltzmann transport, 3 runs (40 atoms, 24 bands): from 22 s to 30 s (both of those: 377 irreducible k-points) on 4 vCPUs (AMD EPYC), summing to 81 s.", "BoltzTraP2, band interpolation and search for valleys (40 atoms, 24 bands, 167 irreducible k-points): 6 s on 4 vCPUs (AMD EPYC).", "Together these used 19 vCPU-hours."]}}